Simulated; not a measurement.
{"formula": "EuCd(OH)2Cl2", "space_group": "P3m1", "property": "electric field gradients and quadrupole couplings", "method": {"name": "r²SCAN", "program": "dft", "known_error": "In our tests on 74 crystals, none a known magnet or with a U, 83 quadrupole couplings lay typically 10% from the measured ones, but small ones can be far off, and in four salts with nearly degenerate d orbitals Fe's Mössbauer splittings were mostly 1.6 to 3 times too large."}, "notes": ["The gradients are for atoms at rest. Vzz is the tensor's principal value of largest size. A coupling is the size of eQVzz/h, for the isotope's tabulated quadrupole moment Q (Stone, IAEA, INDC(NDS)-0833, 2021). A site's number counts its element's sites in the structure's order.", "Spin–orbit coupling is left out, which can move the gradients at and beside Eu. In our tests it moved some heavy elements' by next to nothing, and Bi's in Bi₂Se₃ by over half.", "We haven't compared a gradient at Eu with measurement, so the known error doesn't cover it.", "The gradients are those of the magnetic state, whose order, uneven filling of the orbitals or slight distortion can give a site a gradient or an asymmetry that the structure's symmetry forbids. Where it makes a site's atoms differ, the largest is given. An NQR line leaves out the hyperfine field of that order, which would split it.", "Our tests had no ²H. Where water or a CH₃, NH₃ or NH₄ group turns, a measured coupling is an average, and can be far smaller.", "The remaining notes are on the crystal's structure and ground state.", "r²SCAN can make the volume of a compound of divalent Eu 5% too small.", "r²SCAN can choose the wrong magnetic order in a metal."], "caution": "The crystal's structure or ground state is in some doubt; see the notes after the results.", "values": {"sites": {"Eu": {"Vzz_1e21_V_per_m2": 13.0, "asymmetry": 0.0, "isotope": "151Eu", "quadrupole_coupling_size_MHz": 283, "highest_NQR_line_MHz": 84.9}, "Cd": {"Vzz_1e21_V_per_m2": 10.0, "asymmetry": 0.0}, "O1": {"Vzz_1e21_V_per_m2": 11.7, "asymmetry": 0.0, "isotope": "17O", "quadrupole_coupling_size_MHz": 7.25, "highest_NQR_line_MHz": 2.17}, "O2": {"Vzz_1e21_V_per_m2": 8.86, "asymmetry": 0.0, "isotope": "17O", "quadrupole_coupling_size_MHz": 5.48, "highest_NQR_line_MHz": 1.65}, "H1": {"Vzz_1e21_V_per_m2": 4.21, "asymmetry": 0.0, "isotope": "2H", "quadrupole_coupling_size_MHz": 0.291, "highest_NQR_line_MHz": 0.218}, "H2": {"Vzz_1e21_V_per_m2": 4.23, "asymmetry": 0.0, "isotope": "2H", "quadrupole_coupling_size_MHz": 0.292, "highest_NQR_line_MHz": 0.219}, "Cl1": {"Vzz_1e21_V_per_m2": 0.96, "asymmetry": 0.01, "Vzz_axis": "along c", "isotope": "35Cl", "quadrupole_coupling_size_MHz": 1.9, "highest_NQR_line_MHz": 0.948}, "Cl2": {"Vzz_1e21_V_per_m2": 2.3, "asymmetry": 0.0, "Vzz_axis": "along c", "isotope": "35Cl", "quadrupole_coupling_size_MHz": 4.54, "highest_NQR_line_MHz": 2.27}}}, "structure": {"cell": {"a": 3.919, "c": 9.91}, "sites": [["Eu", "1a", 0, 0, 0], ["Cd", "1b", "1/3", "2/3", 0.4906], ["O", "1c", "2/3", "1/3", 0.0768], ["O", "1c", "2/3", "1/3", 0.5502], ["H", "1c", "2/3", "1/3", 0.1745], ["H", "1c", "2/3", "1/3", 0.648], ["Cl", "1a", 0, 0, 0.3153], ["Cl", "1b", "1/3", "2/3", 0.8097]], "relaxed_in": "r²SCAN", "starting_structure": "a calculated one from the Open Quantum Materials Database"}, "ground_state": {"method": "r²SCAN", "program": "dft", "energy_above_hull_meV_per_atom": 24, "magnetic_order": "ferromagnetic", "kind_of_order_is_decided_in_this_method": false}, "notes_on_the_results": {"notes": ["By Löwdin's projections, Cl1's p orbital along the axis of Vzz holds 1.86 electrons, and the two across it 1.90 each on average; Cl2's p orbital along the axis of Vzz holds 1.83 electrons, and the two across it 1.84 each on average. These counts move charge from anions to cations, so they compare only between sites with like neighbours, and to about 0.03 electron. In our tests an imbalance of under 0.2 electron followed the gradient poorly.", "At Eu, Cd, O1, O2, H1 and H2, a coarser mesh of k-points may change the gradient by up to a quarter, or by 0.04 × 10²¹ V/m² where it is small.", "The remaining notes are on the crystal's structure and ground state.", "Going by its formulas, the lowest mixture of competing phases holds more trivalent Eu than the crystal does. r²SCAN binds that ion too weakly, and so puts the crystal too low against that mixture.", "The magnetic order is undecided, since the lowest states are too close to rank with confidence.", "r²SCAN puts europium's filled 4f states too high, which often closes a gap, and then makes its magnetic order unreliable. In that functional the crystal's electrons nearly fill whole bands, so the real one may well be a semiconductor."]}, "run_times": {"this_property": ["r²SCAN single point with electric field gradients, 2 runs (8 atoms, spin-polarised): 2.1 min (1,536 k-points) and 5.0 min (3,087 k-points) on 16 vCPUs (Intel Xeon).", "r²SCAN single point (8 atoms, 676 k-points, spin-polarised): 76 s on 16 vCPUs (Intel Xeon).", "Together these used 2.2 vCPU-hours."]}}